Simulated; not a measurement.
{"formula": "La2Pt6GeB", "space_group": "I4mm", "property": "electric field gradients and quadrupole couplings", "method": {"name": "r²SCAN", "program": "dft", "known_error": "These runs use's own PAW data, which differ from the ground state's."}, "notes": ["The gradients are for atoms at rest. Vzz is the tensor's principal value of largest size. A coupling is the size of eQVzz/h, for the isotope's tabulated quadrupole moment Q (Stone, IAEA, INDC(NDS)-0833, 2021). A site's number counts its element's sites in the structure's order.", "Spin–orbit coupling is left out, which can move the gradients at and beside Pt. In our tests it moved some heavy elements' by next to nothing, and Bi's in Bi₂Se₃ by over half."], "caution": "Some of these results are doubtful; see the notes after them.", "values": {"sites": {"La": {"Vzz_1e21_V_per_m2": 1.72, "asymmetry": 0.53, "isotope": "139La", "quadrupole_coupling_size_MHz": 8.58, "highest_NQR_line_MHz": 1.78}, "Pt1": {"Vzz_1e21_V_per_m2": -34.2, "asymmetry": 0.0, "Vzz_axis": "along c (towards a neighbouring B)"}, "Pt2": {"Vzz_1e21_V_per_m2": -30.0, "asymmetry": 0.0, "Vzz_axis": "along c (towards a neighbouring Ge)"}, "Pt3": {"Vzz_1e21_V_per_m2": 12.7, "asymmetry": 0.71, "Vzz_axis": "at 50° to its shortest bond (to B)"}, "Ge": {"Vzz_1e21_V_per_m2": -3.09, "asymmetry": 0.0, "isotope": "73Ge", "quadrupole_coupling_size_MHz": 14.7, "highest_NQR_line_MHz": 2.44}, "B": {"Vzz_1e21_V_per_m2": -0.69, "asymmetry": 0.0, "isotope": "11B", "quadrupole_coupling_size_MHz": 0.673, "highest_NQR_line_MHz": 0.337}}}, "structure": {"cell": {"a": 5.83, "c": 10.733}, "sites": [["La", "4b", 0, 0.5, 0], ["Pt", "2a", 0, 0, 0.0531], ["Pt", "2a", 0, 0, 0.5735], ["Pt", "8c", 0.2385, 0.2385, 0.7512], ["Ge", "2a", 0, 0, 0.3548], ["B", "2a", 0, 0, 0.8546]], "relaxed_in": "r²SCAN", "starting_structure": "a calculated one from the Alexandria database"}, "ground_state": {"method": "r²SCAN", "program": "dft", "energy_above_hull_meV_per_atom": 37, "magnetic_order": "none"}, "notes_on_the_results": {"notes": ["By Löwdin's projections in the DFT code, Pt1's d orbitals hold 8.94 electrons, and dxy + dx²−y² − (dxz + dyz)/2 − dz² is +0.14, with z along the axis of Vzz; Pt2's d orbitals hold 9.00 electrons, and dxy + dx²−y² − (dxz + dyz)/2 − dz² is +0.09, with z along the axis of Vzz; Pt3's d orbitals hold 8.97 electrons, and dxy + dx²−y² − (dxz + dyz)/2 − dz² is −0.07, with z along the axis of Vzz. These counts move charge from anions to cations, so they compare only between sites with like neighbours, and to about 0.03 electron. A positive imbalance makes Vzz more positive, but uneven p orbitals, which aren't counted, often outweigh it.", "The gradient at Pt1, Pt2 and Pt3 is what is left of large parts that cancel.", "At La, Ge and B, a coarser mesh of k-points may change the gradient by up to a quarter, or by 0.04 × 10²¹ V/m² where it is small.", "We haven't compared a gradient at Pt1, Pt2 and Pt3 with measurement, so the known error doesn't cover it."]}, "run_times": {"this_property": ["r²SCAN single point with electric field gradients (10 atoms, 2,304 k-points): 3.3 min on 4 vCPUs (Intel Xeon).", "r²SCAN single point with electric field gradients on a coarser k-mesh as a check (10 atoms, 1,024 k-points): 79 s on 4 vCPUs (Intel Xeon).", "r²SCAN single point (10 atoms, 600 k-points): 40 s on 4 vCPUs (AMD EPYC).", "Together these used 21 vCPU-minutes."]}}